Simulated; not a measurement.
{"formula": "URuSn", "space_group": "P-62m", "property": "orbital make-up of the electronic states", "method": {"name": "r²SCAN, with Löwdin's projections of the states", "program": "our DFT code", "known_error": "In our tests on 61 crystals, our DFT code and VASP agreed within 0.05 eV on a centre and 1 point on a share nine times in ten, but another choice of orbitals often changes a share by 10 to 60% of itself, and typically moves a centre by 0.1 eV, or by 0.3 for an early metal's d and 0.7 for a metal's p."}, "notes": ["Our DFT code projects the states on free atoms' orbitals, made orthogonal by Löwdin's method, and our own script averages over energy, so counts and shares are approximate.", "A shell's centre is the mean energy of the middle 80% of its filled states, over all its element's atoms, and its marks are the means around their 10% and 90% points. Its count includes its share of the bonds, so a formally empty shell has one too.", "Energies are from the Fermi level, and states are counted down to −12 eV, or −17 for U 6d, Sn 5s and Sn 5p. A shell may have gaps between its marks, so its centre is a mean and needn't be a level. Weight in a distant band can pull a mark far out, and the centre too.", "In reality the 5f states of U are much changed by spin–orbit coupling and by correlation, which are left out, so their figures are only a rough guide.", "Densities of states are of both spins, and are converged to about 5%, except beside narrow peaks and in dips. Those at the Fermi level are averaged over about 0.1 eV, so beside a steep edge they take in its tail.", "The rest of the states lies in shells that aren't named, such as most elements' outer s, or in no orbital, as between the atoms. Most metals' empty p shells aren't projected on, so their neighbours' counts and shares take in part of that weight.", "The d shell of U is wide enough to take in part of the neighbours' states, so its weight in the filled states and at the Fermi level can be too high.", "These states are calculated without spin–orbit coupling, which would split Sn 5p.", "The remaining notes are on the crystal's structure and ground state.", "A partly filled 5f shell has several states in r²SCAN, and a calculation can end in one that is up to 0.1 eV per atom above the lowest, with another gap and another ranking of the magnetic orders. In our tests, r²SCAN's volumes for metals with moments on uranium ran from 4% too small to 7% too large.", "DFT can miss strong correlation in the 5f bands of uranium, so the real states at the Fermi level may be quite different.", "r²SCAN can give a metal moments that are too large, or that the real one lacks, and can choose the wrong order."], "caution": "The crystal's structure or ground state is in some doubt; see the notes after the results.", "structure": {"cell": {"a": 7.34, "c": 4.022}, "sites": [["U", "3f", 0.4183, 0, 0], ["Ru", "1a", 0, 0, 0], ["Ru", "2d", "1/3", "2/3", 0.5], ["Sn", "3g", 0.7489, 0, 0.5]], "relaxed_in": "r²SCAN", "starting_structure": "a calculated one from the Materials Project"}, "values": {"filled_shells": {"U 6d": {"electrons_per_atom": 2.8, "centre_eV": -2.62, "lower_mark_eV": -6.4, "upper_mark_eV": -0.6}, "U 5f": {"electrons_per_atom": 2.9, "centre_eV": -0.88, "lower_mark_eV": -2.3, "upper_mark_eV": -0.3}, "Ru 4d": {"electrons_per_atom": 7.3, "centre_eV": -2.24, "lower_mark_eV": -3.8, "upper_mark_eV": -0.9}, "Sn 5s": {"electrons_per_atom": 1.2, "centre_eV": -7.86, "lower_mark_eV": -9.5, "upper_mark_eV": -3.9}, "Sn 5p": {"electrons_per_atom": 2.5, "centre_eV": -3.0, "lower_mark_eV": -5.3, "upper_mark_eV": -0.6}}, "states_at_the_fermi_level_per_eV_per_atom": 0.55, "mean_states_per_eV_per_atom_in_ranges_from_the_fermi_level": {"−1.5 to 0 eV": 1.19, "−0.3 to 0 eV": 0.51, "0 to 0.3 eV": 0.88, "0 to 1.5 eV": 1.55}, "shares_at_the_fermi_level_percent": {"U 5f": 61, "Ru 4d": 14, "U 6d": 12, "Sn 5p": 8, "Sn 5s": 1, "the rest": 4}, "states_at_the_fermi_level_per_eV_per_atom_of_its_element": {"U 6d": 0.2, "U 5f": 1.02, "Ru 4d": 0.24, "Sn 5s": 0.009, "Sn 5p": 0.13}}, "ground_state": {"method": "r²SCAN", "program": "our DFT code", "energy_above_hull_meV_per_atom": 0, "magnetic_order": "antiferromagnetic"}, "notes_on_the_results": {"notes": ["Within 1.5 eV of the Fermi level the density of states, per eV and atom and averaged over about 0.1 eV, is highest (2.90) at the upper end of that range. Within 1.5 eV of the Fermi level it is lowest (0.55) at −0.05 eV.", "The remaining notes are on the crystal's structure and ground state.", "The ground state's moments on uranium are the spins alone, without the orbital moments that spin–orbit coupling brings. The real moments on uranium, and their order, may be quite different, and in many such metals they vanish.", "In its magnetic order, a distortion strains the crystal by up to 0.8% and shifts atoms by up to 0.04 Å, which is averaged out in the structure that is given."]}, "run_times": {"this_property": ["Our DFT code, r²SCAN single point with density of states (18 atoms, 6×6×6 k-mesh, 11×11×11 k-mesh for the density of states, spin-polarised): 5.2 min on 16 vCPUs (AMD EPYC)."]}}